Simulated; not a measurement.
{"formula": "CsAgPtF6", "space_group": "P312", "property": "effective masses", "method": {"name": "r²SCAN without spin–orbit coupling or phonons, as the bare bands' conductivity masses, averaged over each edge's carriers at 300 K", "program": "The DFT code and BoltzTraP2 26.3.1"}, "notes": ["A carrier's mass is the harmonic mean over directions.", "The distance to the next band is the least at one k-point, among the states within 0.1 eV of the edge.", "A density-of-states mass gives the effective density of states at 300 K, and can lie under the conductivity mass where a band isn't parabolic.", "Spin–orbit coupling on its heavy atoms can change the masses markedly.", "Values are capped at 50 mₑ. A heavier mass is only rough, and the interpolation's noise can make it far too light.", "Coordinates of k are in the reciprocal axes of the conventional cell.", "The remaining notes are on the crystal's structure and ground state.", "r²SCAN puts Cu's and Ag's filled d levels too high, so such a compound's gap is typically 1 to 2 eV too narrow, and can close."], "caution": "Some of these results are doubtful; see the notes after them.", "structure": {"cell": {"a": 6.03, "c": 6.07}, "sites": [["Cs", "1a", 0, 0, 0], ["Ag", "1d", "1/3", "2/3", 0.5], ["Pt", "1f", "2/3", "1/3", 0.5], ["F", "6l", 0.4025, 0.0619, 0.6792]], "relaxed_in": "r²SCAN", "starting_structure": "a calculated one from the Alexandria database"}, "values": {"electron_mass_mₑ": 8.6, "electron_masses_by_direction_mₑ": {"in the ab plane": 7.1, "along c": 15}, "electron_density_of_states_mass_mₑ": 9.8, "effective_density_of_conduction_states_at_300_K_per_cm3": 7.7e+20, "conduction_bottom_at": "near k = (0.67, −0.33, 0.04)", "distance_to_the_next_conduction_band_eV": 0.04, "hole_mass_mₑ": "over 50", "hole_masses_by_direction_mₑ": {"in the ab plane": "over 50", "along c": "over 50"}, "hole_density_of_states_mass_mₑ": 44, "effective_density_of_valence_states_at_300_K_per_cm3": 7.4e+21, "valence_top_at": "near k = (0.67, −0.33, 0.04)", "distance_to_the_next_valence_band_eV": 0.0}, "ground_state": {"method": "r²SCAN", "program": "dft", "energy_above_hull_meV_per_atom": 27, "magnetic_order": "none"}, "notes_on_the_results": {"notes": ["Holes, whose edge lies at a point near k = (0.67, −0.33, 0.04): 450 mₑ in the ab plane and 160 along c, with a harmonic mean of 280. Their density-of-states mass, with all bands and valleys, is 44.5 mₑ. At the edge's own wavevector, the next band lies 0.04 eV lower. Among the states within 0.1 eV of the edge, that vertical distance falls to zero."], "on_the_method": {"known_error": "We have no test on bands as narrow as its electrons' and holes', whose masses depend strongly on the functional, and whose real carriers often hop as small polarons."}}, "run_times": {"this_property": ["r²SCAN single point with band energies, 3 runs (9 atoms, 4×4×4 k-mesh): from 8 s (bands at 1 k-point) to 27 s (bands at 85 k-points) on 4 vCPUs (Intel Xeon), summing to 53 s.", "r²SCAN single point with band energies, 2 runs (9 atoms, 4×4×4 k-mesh, bands at 320 k-points): 20 to 24 s each on 16 vCPUs (Intel Xeon).", "BoltzTraP2, band interpolation and Boltzmann transport (9 atoms, 4 bands, 105 irreducible k-points): 3 s on 4 vCPUs (AMD EPYC).", "Together these used 15 vCPU-minutes."]}}